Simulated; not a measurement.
{"formula": "KGeH3", "space_group": "P2_1/m", "property": "point defect", "of": {"defect": "interstitial K"}, "method": {"name": "r²SCAN supercell at one k-point, searched from several starting structures in PBEsol, corrected for its size, and set against HSE06's band edges", "program": "VASP 6.6.1, with our DFT code for the band edges and the permittivity, and pydefect 0.10.1 for the correction"}, "notes": ["Charges from +1 to −1 were calculated, in a supercell of 60 atoms whose images lie 10.7 Å apart. There, at one mean-value k-point, away from Γ, VASP relaxed seven defect structures with PBEsol, and then, with r²SCAN, the best at each charge that the defect held. A relaxation stops, often at its first step in the second functional, once it is predicted to gain under 4 meV more in the first or 8 meV in the second, and that gain is counted. One that runs out of steps may have up to 50 meV left. The size correction (after Kumagai and Oba) uses a static permittivity of 5.8 to 7.5 by axis.", "Only its likeliest places were calculated, so a lower one may have been missed. Only the nearest neighbours are listed, so longer bonds may be left out. HSE06 often makes so wide a gap too narrow, by a few tenths of an eV or, in the widest, by over 2 eV, so levels may lie further from one edge or both than is given, and one just inside the true gap may be missed. The edges' error also passes into the formation energies of charged states, and of those with a shallow or localised carrier.", "The remaining notes are on the crystal's structure and ground state.", "The gap in r²SCAN is typically 20 to 30% too narrow, by our tests."], "caution": "Some of these results are doubtful; see the notes after them.", "structure": {"cell": {"a": 4.789, "b": 5.369, "c": 6.956, "beta": 110.13}, "sites": [["K", "2e", 0.1412, 0.25, 0.2529], ["Ge", "2e", 0.3817, 0.25, 0.8195], ["H", "2e", 0.7221, 0.25, 0.8363], ["H", "4f", 0.3018, 0.0346, 0.649]], "relaxed_in": "r²SCAN", "starting_structure": "a calculated one, made by putting other elements into a structure from the Materials Project or the Crystallography Open Database and relaxing it with the learned potential PET-OMat"}, "values": {"host_band_gap_eV": 3.11, "stable_charges": [1, 0], "transition_levels": [{"charges": "+1/0", "above_valence_band_eV": 2.93, "below_conduction_band_eV": 0.18, "kind": "shallow donor"}], "formation_energy_with_fermi_level_at_valence_band_top_eV": {"+1": -0.59, "0": 2.34, "-1": 5.75}, "formation_energy_with_fermi_level_in_mid_gap_eV": 0.96, "growth_for_these_energies": {"chemical_potentials_from_elements_at_0_K_eV": {"K": -0.49}, "in_equilibrium_with": ["solid KH from the Materials Project", "solid KGeH (structure by analogy)"]}, "opposite_growth": {"chemical_potentials_from_elements_at_0_K_eV": {"K": -0.62}, "in_equilibrium_with": ["elemental Ge", "solid KGeH (structure by analogy)"], "adds_to_formation_energy_eV": 0.13}}, "ground_state": {"method": "r²SCAN", "program": "our DFT code", "energy_above_hull_meV_per_atom": 0, "magnetic_order": "none"}, "notes_on_the_results": {"notes": ["Aligned by the mean electrostatic potential, HSE06's valence-band top lies 0.22 eV below r²SCAN's, and its conduction-band bottom 0.28 eV above r²SCAN's, whose gap is 2.61 eV with the supercell's settings. Unless it is said below, a deep level stays put while those edges move, so its depth changes by that edge's shift.", "The level (+1/0) is shallow: no deeper state of its electron was found by a search that began in PBEsol, and a hydrogen-like model with a calculated band mass of 0.61 free-electron masses binds it by roughly 0.18 eV. No negative state was found to be stable in the gap (though the crossing (+1/−1) lies only 0.06 eV inside the conduction band).", "At a charge of +1, it has 9 H at 2.48 to 2.84 Å, and 4 H atoms have moved 0.9 to 1.1 Å off their sites.", "At a charge of −1 it or the atoms near it can rearrange, but the best such structure that was found misses being stable by 0.30 eV where it comes nearest: it has 7 H at 2.35 to 2.77 Å, and 2 H atoms have moved 0.7 to 0.9 Å off their sites.", "By these energies the crystal can't form from H₂ at 1000 K and 1 bar (−0.71 eV for H), so the growth that needs the least of that gas is taken, whether or not it is the best. From its element at 0 K, whatever else that would form, it costs 0.49 eV less.", "With the Fermi level less than 0.59 eV above the valence-band top its energy is below zero, so it would form until it had pushed the Fermi level back.", "Another form of this crystal is 3 meV per atom lower, so this one may be unstable to a distortion that this supercell can't hold."], "on_the_method": {"known_error": "This sort of defect wasn't checked systematically, but donors' levels deeper than 0.1 eV were 0.4 eV from measured ones on average, and anion vacancies' 0.6 eV; formation energies were 0.5 eV off for Schottky and Frenkel pairs, nearly all in halides, and a like calculation of neutral oxygen vacancies was 0.8 eV off."}}, "run_times": {"this_property": ["Our DFT code, r²SCAN single point, 2 runs (10 atoms): 7 s (60 k-points) and 13 s (216 k-points) on 4 vCPUs (Intel Xeon).", "Our DFT code, HSE06 single point (10 atoms, 60 k-points): 35 s on 16 vCPUs (Intel Xeon).", "Our DFT code, r²SCAN single point with band energies (10 atoms, 126 k-points, bands at 4 k-points): 11 s on 4 vCPUs (Intel Xeon).", "Our DFT code, r²SCAN DFPT Γ-point phonons, permittivity and Born charges with their ground state (10 atoms, 90 k-points, further k-points of its own for the field's response): 31 s on 16 vCPUs (Intel Xeon).", "pydefect, finite-size charge corrections, 7 runs: 2 to 3 s each on 4 vCPUs (Intel Xeon), summing to 16 s.", "Its runs, timed or not, include those on the perfect crystal, and any on an element, but not those behind its hull of competing phases."]}}